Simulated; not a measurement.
{"formula": "TaCo2B", "space_group": "P2_1/c", "property": "magnetic moments under pressure", "method": {"name": "r²SCAN, from cells of slightly less and more volume with the shape and atoms relaxed, at 0 K", "program": "dft", "known_error": "In our tests of r²SCAN on three strongly magnetic metals, the net moment's fall with pressure was within 12% of the measured one in two of them, but three times too small in YFe₂, and in 29 crystals whose d ln m/d ln V was 1 or more, another meta-GGA found no magnetic order in half, and typically differed by a factor of two in the rest."}, "notes": ["The values leave out spin–orbit coupling.", "The remaining notes are on the crystal's structure and ground state.", "r²SCAN puts the magnetic metals Cr, Fe and Co too low in energy beside many of their compounds, so one that has been made can seem unstable, most of all where that element is among its competing phases.", "r²SCAN can give a metal moments that are too large, or that the real one lacks, and can choose the wrong order."], "structure": {"cell": {"a": 4.576, "b": 6.387, "c": 6.232, "beta": 110.31}, "sites": [["Ta", "4e", 0.1165, 0.2328, 0.0286], ["Co", "4e", 0.2843, 0.556, 0.8464], ["Co", "4e", 0.3038, 0.5555, 0.3009], ["B", "4e", 0.4505, 0.7247, 0.6145]], "relaxed_in": "r²SCAN", "starting_structure": "a calculated one from the Materials Cloud three-dimensional crystals database, as copied in the data set Massive Atomic Diversity"}, "values": {"log_moment_slope_with_log_volume": 3.21, "hydrostatic_bulk_modulus_GPa": 264}, "ground_state": {"method": "r²SCAN", "program": "dft", "energy_above_hull_meV_per_atom": 27, "magnetic_order": "antiferromagnetic"}, "notes_on_the_results": {"notes": ["With 2% less and more volume (steps of 0.02 in ln V), and the shape and atoms relaxed, in the same magnetic order, the pressure changes by +5.54 and −5.03 GPa, which is a bulk modulus of 264 GPa. Each 1% of volume changes a by 0.31%, b by 0.38% and c by 0.31%, and the angles too.", "The integral of the spin density's size, which is 0.56 μB per atom, changes by −6.29% when squeezed and by +6.55% when stretched, so d ln m/d ln V is 3.21."]}, "run_times": {"this_property": ["r²SCAN relaxation in a fixed cell, 9 runs (32 atoms, 288 k-points, spin-polarised): from 2.8 min (2 steps) to 5.4 min (4 steps) on 16 vCPUs (AMD EPYC), summing to 37 min."]}}